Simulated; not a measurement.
{"step": "O2* → 2 O*", "covered_by": "(Cp)*, 2 in the cell, or 1.3 a nm²", "abbreviations": {"Cp": "cyclopentadienyl, C5H5"}, "face": "Rh(111)", "about": "Part of a network of reactions for the thermal atomic layer deposition of Rh on itself. The slab was cut from the crystal at rev-vdW-DF2's lattice (a = 3.811 Å), and is 6.6 Å thick, with its lowest 50% of atoms held. In rev-vdW-DF2's tests of this slab with Cl, CO and an adatom, a finer k-mesh than the energies' moved an energy of adsorption by up to 0.01 eV (0.6%), a wider cell (where the site was the same) by 0.04 eV (2.1%), and more held layers by 0.06 eV (3.0%), where the percentages are of those energies' mean size. The clean slab has no moment in rev-vdW-DF2, but r²SCAN+rVV10 has a magnetic state that is 3 meV an atom lower, which isn't used.", "method": "Plane-wave PAW DFT in our DFT code. rev-vdW-DF2 made the structures and vibrations, from starts that learned potentials proposed, and r²SCAN+rVV10, optB88-vdW and RPBE are single points on those structures. optB88-vdW is close kin to rev-vdW-DF2, so their agreement shows little. RPBE has no dispersion, so it binds large fragments too weakly, to the slab and to each other. A star marks what is adsorbed. Energies are electronic, with no zero-point energy unless they say so. PET-MAD ran with D3 dispersion. The slab is Rh100, with its lowest 50 atoms held, in a cell of 1.57 nm² by 22.5 Å, with a dipole correction. Its k-mesh is 2×2 shifted for structures and 3×3 for energies, which are extrapolated from a Gaussian smearing of 0.2 eV. Each energy had a search for lower electronic states. rev-vdW-DF2's also tested for a magnet, and the other methods have spin only where it found one. In a bond or a structure the slab's atoms are marked (s) and the layer's (l), and z is from the slab's highest atom under the layer alone. Atoms count as bonded within 1.22 times the sum of their covalent radii plus 0.1 Å, and hollows of different stacking aren't told apart. Wavenumbers are with the slab held still, so by the reduced mass the stretch of a bond to one of its atoms is too low, by up to about half where that atom is much the lighter. The layer is held still too, so the stretch of a heavy atom's bond to one of its light atoms can be several times too low. The layer's copies are spectators, and whatever the equation names is added to them. Every structure has that same count, which stay whole on the slab but are arranged anew, and its energy is taken against the layer alone, as its own search arranged it, which needn't be the lowest way. What is added can squeeze the spectators into the rest of a small cell, which can cost more than on a wide face at this coverage. Only a metal atom that is added, bare or in a complex, may bond to spectators, and not if one of its ligands is their like. Any other bond to one counts as another species, and so as another step. Whether such a layer would form, or last at a process's temperature, isn't tested here. Each reactant and product is at its lowest found, in a cell of its own with the whole layer. But O2* was sought by landing the free molecule, so a lower form may lie behind a barrier. A path may pass through such a form, and the values still count from the given one.", "the_layer_alone_in_rev-vdW-DF2": {"copies_by_their_bonds": {"C to 1 Rh (×5)": 2}}, "search": "The learned potential PET-MAD began 18 scans and 40 guesses with the bonds half made, tried tops in 64 further arrangements of the spectators, and refined the lowest. DFT tried 3 of its lowest paths, and a lower one may exist. Moves between sites, of the spectators too, are taken to be faster than the step.", "known_errors": ["Against 15 barriers of small molecules on Ru, Rh, Ir and NiAl, derived from measurements (three are those of functionals that match molecular beams, one of them RPBE), the mean absolute error was 0.41 eV (46% of the mean size) in rev-vdW-DF2, 0.50 (55%) in r²SCAN+rVV10, 0.35 (39%) in optB88-vdW and 0.16 (18%) in RPBE. On average rev-vdW-DF2 put the 7 from the gas 0.56 eV (77%) too low, the 5 splittings on the surface 0.29 eV (31%) too low and the 3 recombinations 0.28 eV (22%) too high. In rev-vdW-DF2, 29 differences between them of over 0.2 eV (0.87 on average) were 58% off, and 86% had the right sign. So rev-vdW-DF2 missed our pass mark (0.2 eV and 25%, with differences under 50% off and 85% right in sign). RPBE met it. Trends between faces are barely tested. No measured case had a halogen, a precursor or a large ligand, or was on Mo or a silicide.", "That check is of clean faces. Among spectators only two values were checked, water's binding among O on Ru and CO's barrier to burning among O on Rh (with 0.44 of a layer, against the measured 0.5), and the mean absolute error was 0.18 eV (20% of the mean size) in rev-vdW-DF2, 0.33 (37%) in r²SCAN+rVV10, 0.18 (21%) in optB88-vdW and 0.27 (30%) in RPBE. These are too few for a pass.", "A lower arrangement may exist. A fragment that is no step's reactant has seldom had such a start.", "Of 161 random states and tops on covered faces, a search twice as long from another seed found one lower by over 0.1 eV for 29 (18%), by 1.12 eV at most, and only a higher one for 25. It found one for 1 of the 2 that had none.", "In 14 random cases with no spin in the narrower cells, VASP's r²SCAN+rVV10 gave the saddles' heights over their two ends within 0.008 eV of this program's on average (1.0% of their mean size), and 0.04 eV at worst."], "outcome": "The top is a saddle that was converged on DFT's forces, with a negative curvature along its mode. DFT relaxations from its two sides gave the structures before and after it. Those could stop at 0.05 eV/Å, so either may be a shelf and no true minimum.", "top_above_the_reactants_eV": {"covered": {"rev-vdW-DF2": 0.06, "r²SCAN+rVV10": 0.13, "optB88-vdW": 0.05, "RPBE": 0.13, "range": "0.08 eV, of values near zero (0.08 eV without RPBE)"}}, "top_above_the_free_molecule_eV": {"covered": {"rev-vdW-DF2": -1.78, "r²SCAN+rVV10": -1.72, "optB88-vdW": -1.83, "RPBE": -0.87, "range": "0.96 eV, 62% of their mean size (0.11 eV without RPBE)", "signs": "agree"}, "clean": {"rev-vdW-DF2": -1.61, "r²SCAN+rVV10": -1.56, "optB88-vdW": -1.66, "RPBE": -0.81}}, "top_above_the_products_eV": {"covered": {"rev-vdW-DF2": 2.66, "r²SCAN+rVV10": 2.9, "optB88-vdW": 2.64, "RPBE": 2.55, "range": "0.35 eV, 13% of their mean size (0.26 eV without RPBE)"}, "clean": {"rev-vdW-DF2": 2.81, "r²SCAN+rVV10": 3.08, "optB88-vdW": 2.8, "RPBE": 2.69}}, "reaction_energy_eV": {"covered": {"rev-vdW-DF2": -2.6, "r²SCAN+rVV10": -2.78, "optB88-vdW": -2.59, "RPBE": -2.42, "range": "0.36 eV, 14% of their mean size (0.19 eV without RPBE)", "signs": "agree"}}, "rise_of_the_top_from_the_clean_face_eV": {"rev-vdW-DF2": -0.16, "r²SCAN+rVV10": -0.16, "optB88-vdW": -0.18, "RPBE": -0.06, "range": "0.12 eV, 86% of their mean size (0.02 eV without RPBE)", "signs": "agree"}, "rates": {"about": "By transition-state theory, at kT/h over the highest in free energy of the top and the two sides, with no tunnelling, diffusion or count of equivalent paths. Where two fragments meet, a constant is per site, and is to be multiplied by both coverages. The adsorbate's atoms vibrate harmonically on a rigid slab, with imaginary modes and those under 50 cm⁻¹ raised to that, which understates the entropy of what is loosely bound. They leave out the layer's own vibrations and the entropy of its arrangements.", "°C": [200, 300, 400], "forward": {"rev-vdW-DF2_zero_point_change_to_the_top_eV": -0.03, "rev-vdW-DF2_prefactor_over_the_top_at_300_°C_per_s": "6.8e+12", "log10_rate_constant_per_s": {"rev-vdW-DF2": [12.5, 12.6, 12.7], "r²SCAN+rVV10": [11.8, 12.0, 12.1], "optB88-vdW": [12.6, 12.7, 12.7], "RPBE": [11.7, 11.9, 12.1], "range": [0.9, 0.8, 0.6], "range_without_RPBE": [0.8, 0.7, 0.6]}}, "backward": {"rev-vdW-DF2_zero_point_change_to_the_top_eV": -0.04, "rev-vdW-DF2_prefactor_over_the_top_at_300_°C_per_s": "1.7e+13", "log10_rate_constant_per_s": {"rev-vdW-DF2": [-14.7, -9.8, -6.3], "r²SCAN+rVV10": [-17.3, -11.9, -8.2], "optB88-vdW": [-14.5, -9.6, -6.2], "RPBE": [-13.6, -8.8, -5.5], "range": [3.7, 3.1, 2.7], "range_without_RPBE": [2.8, 2.3, 2.0]}}, "from_the_gas": {"about": "Of an ideal gas that is trapped at every collision, and then either leaves or takes this step, on 15 sites a nm². It assumes a free way to where the path begins, which may be a ready hole in the layer, so the real chance may be orders of magnitude lower.", "collisions_per_site_and_s_at_10_Pa": [14000.0, 13000.0, 12000.0], "log10_chance_per_collision_if_the_way_in_is_free": {"rev-vdW-DF2": [0.0, 0.0, 0.0], "r²SCAN+rVV10": [0.0, 0.0, 0.0], "optB88-vdW": [0.0, 0.0, 0.0], "RPBE": [0.0, 0.0, 0.0], "range": [0.0, 0.0, 0.0], "range_without_RPBE": [0.0, 0.0, 0.0]}}}, "in_rev-vdW-DF2": {"apart": {"O2*": "O to 1 Rh; O to 2 Rh", "O*": "O to 3 Rh"}, "along_the_path": {"before": {"eV_against_the_top_on_the_structures_mesh": -0.08, "parting_O1–O2_Å": 1.44, "bonded": "O to 2 Rh; O to 1 Rh"}, "top": {"eV_against_the_top_on_the_structures_mesh": 0.0, "parting_O1–O2_Å": 1.66, "bonded": "O to 2 Rh; O to 1 Rh"}, "after": {"eV_against_the_top_on_the_structures_mesh": -2.48, "parting_O1–O2_Å": 2.93, "bonded": "O to 3 Rh (×2)"}}, "at_the_top": {"bonds_to_the_slab_Å": {"O1–Rh(s)": [2.03, 2.04], "O2–Rh(s)": [1.88]}, "bader_charge_e": -0.96, "bader_charges_e": {"O1": -0.51, "O2": -0.45}, "work_function_eV": {"the_layer_alone": 4.38, "with_it": 4.57}, "wavenumbers_cm-1": "403i 174 236 271 464 535", "to_the_nearest_spectators_Å": ["O1–H(l) 2.49", "O2–H(l) 2.74"], "structure_Å": "O1 0.00 0.00 1.43; O2 -0.04 1.64 1.70; Rh(s) -1.31 -0.09 -0.14; Rh(s) 1.33 -0.13 -0.10; Rh(s) -0.02 2.27 -0.07; H(l) -1.89 -1.31 2.39; H(l) 1.89 3.48 2.33"}}, "notes": ["Some of the clean face's values are from a cell of another width."], "doubts": ["The barrier to getting through the layer from the gas has no estimate here, and may be what limits this step."], "run_times": ["a search for a fragment's layers with the learned potential PET-MAD (160 atoms): 1,438 s on 16 vCPUs (AMD EPYC).", "anneals by molecular dynamics, and relaxations with a learned potential, and not DFT (120 atoms): 133 s on one shared H100.", "relaxations with a learned potential, and not DFT (120 atoms): 1 s on one shared H100.", "rev-vdW-DF2 relaxation of a slab in our DFT code, 4 runs (120 atoms): 124 to 197 s each on 16 vCPUs (AMD EPYC).", "rev-vdW-DF2 single point on a slab in our DFT code, with a search for lower electronic states, 4 runs (120 to 122 atoms): 63 to 3,073 s each on 16 vCPUs (AMD EPYC, Intel Xeon).", "a search for a fragment's poses with the learned potential PET-MAD (102 atoms): 197 s on 16 vCPUs (AMD EPYC).", "a search for a step's saddles with the learned potential PET-MAD, 2 runs (102 to 122 atoms): 371 to 1,159 s each on 16 vCPUs (AMD EPYC).", "a search for a fragment's poses among spectators with the learned potential PET-MAD (122 atoms): 279 s on 16 vCPUs (Intel Xeon).", "rev-vdW-DF2 search for a saddle and its ends in our DFT code, with the learned potential PET-MAD choosing the steps (122 atoms): 2,380 s on 16 vCPUs (Intel Xeon).", "r²SCAN+rVV10 single point on a slab in our DFT code, with a search for lower electronic states, 2 runs (120 to 122 atoms): 289 to 813 s each on 16 vCPUs (AMD EPYC, Intel Xeon).", "optB88-vdW single point on a slab in our DFT code, with a search for lower electronic states, 2 runs (120 to 122 atoms): 140 to 145 s each on 16 vCPUs (AMD EPYC).", "RPBE single point on a slab in our DFT code, with a search for lower electronic states, 2 runs (120 to 122 atoms): 117 to 152 s each on 16 vCPUs (AMD EPYC, Intel Xeon).", "rev-vdW-DF2 force constants of an adsorbate by finite differences in our DFT code (122 atoms): 519 s on 16 vCPUs (Intel Xeon)."]}